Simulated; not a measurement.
{"formula": "RhF3", "space_group": "R-3c", "property": "quasiparticle band gap", "method": {"name": "G₀W₀ from r²SCAN, without phonons or spin–orbit coupling, but for the values that name the coupling", "program": "dft", "known_error": "In our tests on nine compounds of Fe, Co, Ni, Ru or Pt without moments, whose gaps are under 3 eV, G₀W₀ from r²SCAN missed the measured gap by 0.25 eV on average, and was usually too wide."}, "notes": ["For the gap with spin–orbit coupling, each band edge is moved as the coupling moves it in r²SCAN.", "Excitons absorb light below this gap: in our calculations on halides by 0.1 eV in a network with a narrow gap, as in PbI₂, and by 0.5 to 2.3 eV where the gap is wide or the complexes are separate, as in NaCl, LiF and Cs₂TiBr₆.", "The DFT code gives the quasiparticle levels, and our own scripts extrapolate them in plane waves and k-points and interpolate them onto a denser mesh of k-points.", "Coordinates of k are in the reciprocal axes of the conventional cell."], "caution": "Some of these results are doubtful; see the notes after them.", "values": {"band_gap_eV": 2.89, "gap_type": "indirect", "valence_top_at": "Γ", "conduction_bottom_at": "zone-boundary point k = (0, 0.5, 1)", "least_direct_gap_eV": 2.99, "least_direct_gap_at": "Γ", "numerical_error_eV": 0.07, "quasiparticle_weight_at_valence_top": 0.67, "quasiparticle_weight_at_conduction_bottom": 0.69, "gap_between_the_same_states_in_r²SCAN_eV": 1.37, "gap_between_the_same_states_with_bare_exchange_eV": 12.7, "band_gap_with_spin_orbit_eV": 2.88, "gap_type_with_spin_orbit": "indirect, but nearly direct", "least_direct_gap_with_spin_orbit_eV": 2.95}, "structure": {"cell": {"a": 4.884, "c": 13.603}, "sites": [["Rh", "6b", 0, 0, 0], ["F", "18e", 0.3344, 0, 0.25]], "relaxed_in": "r²SCAN", "starting_structure": "a measured one from the Crystallography Open Database"}, "ground_state": {"method": "r²SCAN", "program": "dft", "energy_above_hull_meV_per_atom": 0, "band_gap_eV": 1.37, "magnetic_order": "none"}, "notes_on_the_results": {"notes": ["On 128 k-points, with the screening and the empty bands cut off at 100 eV, G₀W₀'s gap is an unconverged 2.68 eV. Extrapolating the mesh, from 64 and 128 points, changes that by 0.00 eV. Extrapolating the basis, by runs with harder PAW files and cutoffs of up to 400 eV on a coarser mesh, and by a remainder that is fitted to higher cutoffs in small cells, changes it by +0.22 eV. The numerical error is about ±0.07 eV, mostly from the basis.", "G₀W₀ more than doubles r²SCAN's gap, so it depends more than usual on that start. In our tests on 14 such crystals, a start from HSE06 gave 0.1 to 1.3 eV more, with a median of 0.45.", "Spin–orbit coupling changes r²SCAN's gap by under 0.02 eV."]}, "run_times": {"this_property": ["G₀W₀@r²SCAN quasiparticle energies with their ground state, 5 runs (8 atoms): from 6 s (2×2×2 k-mesh, 251 bands, 100 eV screening cutoff) to 29 s (2×2×2 k-mesh, 930 bands, 260 eV screening cutoff) on 4 vCPUs (AMD EPYC), summing to 92 s.", "G₀W₀@r²SCAN quasiparticle energies with their ground state (8 atoms, 2×2×2 k-mesh, 1,740 bands, 400 eV screening cutoff): 22 s on 16 vCPUs (AMD EPYC).", "r²SCAN single point with band energies (8 atoms, 100 k-points, bands at 21 k-points): 5 s on 4 vCPUs (AMD EPYC).", "r²SCAN+SOC single point with band energies (8 atoms, 100 k-points, with a search for the band edges over many further k-points): 7 s on 16 vCPUs (AMD EPYC).", "Together these used 14 vCPU-minutes."]}}